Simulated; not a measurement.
{"formula": "V2RhIr", "space_group": "Amm2", "property": "electric field gradients and quadrupole couplings", "method": {"name": "r²SCAN", "program": "dft", "known_error": "These runs use the DFT code's usual PAW data, as the ground state did."}, "notes": ["The gradients are for atoms at rest. Vzz is the tensor's principal value of largest size. A coupling is the size of eQVzz/h, for the isotope's tabulated quadrupole moment Q (Stone, IAEA, INDC(NDS)-0833, 2021).", "Spin–orbit coupling is left out, which can move the gradients at and beside Ir. In our tests it moved some heavy elements' by next to nothing, and Bi's in Bi₂Se₃ by over half.", "The gradients are those of the magnetic state, whose order, uneven filling of the orbitals or slight distortion can give a site a gradient or an asymmetry that the structure's symmetry forbids. Where it makes a site's atoms differ, the largest is given. An NQR line leaves out the hyperfine field of that order, which would split it."], "caution": "Some of these results are doubtful; see the notes after them.", "structure": {"cell": {"a": 2.802, "b": 5.744, "c": 6.715}, "sites": [["V", "4d", 0, 0.2046, 0], ["Rh", "2b", 0.5, 0, 0.2846], ["Ir", "2b", 0.5, 0, 0.7178]], "relaxed_in": "r²SCAN", "starting_structure": "a calculated one from the Open Quantum Materials Database"}, "values": {"sites": {"V": {"Vzz_1e21_V_per_m2": -3.71, "asymmetry": 0.36, "isotope": "51V", "quadrupole_coupling_size_MHz": 4.66, "highest_NQR_line_MHz": 0.986}, "Rh": {"Vzz_1e21_V_per_m2": -1.59, "asymmetry": 0.62}, "Ir": {"Vzz_1e21_V_per_m2": 6.68, "asymmetry": 0.12, "Vzz_axis": "along b (towards a neighbouring Rh)", "isotope": "191Ir", "quadrupole_coupling_size_MHz": 132, "highest_NQR_line_MHz": 66.1}}}, "ground_state": {"method": "r²SCAN", "program": "dft", "energy_above_hull_meV_per_atom": 0, "magnetic_order": "antiferromagnetic", "kind_of_order_is_decided_in_this_method": false}, "notes_on_the_results": {"notes": ["By Löwdin's projections in the DFT code, Ir's d orbitals hold 7.94 electrons, and dxy + dx²−y² − (dxz + dyz)/2 − dz² is −0.04, with z along the axis of Vzz. These counts move charge from anions to cations, so they compare only between sites with like neighbours, and to about 0.03 electron. A positive imbalance makes Vzz more positive, but uneven p orbitals, which aren't counted, often outweigh it.", "The gradient at Ir is less sure than the known error says.", "At V and Rh, a coarser mesh of k-points may change the gradient by up to a quarter, or by 0.04 × 10²¹ V/m² where it is small.", "The remaining notes are on the crystal's structure and ground state.", "The magnetic order is undecided, since the lowest states are too close to rank with confidence. DFT often gives a metal weak moments that the real one lacks, so this one's may not be real."]}, "run_times": {"this_property": ["r²SCAN single point with electric field gradients (4 atoms, 19,604 k-points, spin-polarised): 2.5 min on 16 vCPUs (AMD EPYC).", "r²SCAN single point with electric field gradients on a coarser k-mesh as a check (4 atoms, 7,200 k-points, spin-polarised): 2.3 min on 16 vCPUs (Intel Xeon).", "r²SCAN single point (4 atoms, 4,056 k-points, spin-polarised): 2.6 min on 16 vCPUs (AMD EPYC).", "Together these used 2.0 vCPU-hours."]}}